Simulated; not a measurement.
{"formula": "SrLa2Se4", "space_group": "Fd-3m", "property": "Bader charges", "method": {"name": "r²SCAN+rVV10, with Bader's analysis of the density", "program": "our DFT code", "known_error": "In our tests on over 100 crystals, our DFT code's and VASP's mean charges of an element differed by 0.01 e in the median, and by about 0.3 e at most, in perchlorates, where our DFT code's match a calculation with all the electrons."}, "notes": ["A Bader charge is not an oxidation state: in a salt it's usually smaller, and in an alloy it also counts how the atoms share the space.", "Our own script averages the atoms' charges, and gives any maximum of the density on a bond between two like atoms of a non-metal or metalloid to those atoms.", "The remaining notes are on the crystal's structure and ground state.", "The gap in r²SCAN+rVV10 is typically 20 to 30% too narrow, by our tests."], "caution": "The crystal's structure or ground state is in some doubt; see the notes after the results.", "values": {"mean_charges_e": {"Sr": 1.55, "La": 1.88, "Se": -1.33}, "mean_basin_volumes_Å3": {"Sr": 23.4, "La": 22.4, "Se": 44.7}}, "structure": {"origin_choice": 2, "cell": {"a": 12.594}, "sites": [["Sr", "8a", 0.125, 0.125, 0.125], ["La", "16d", 0.5, 0.5, 0.5], ["Se", "32e", 0.2615, 0.2615, 0.2615]], "relaxed_in": "r²SCAN+rVV10", "starting_structure": "a guess, made by putting other elements into a known structure and scaling its cell"}, "ground_state": {"method": "r²SCAN+rVV10", "program": "our DFT code", "energy_above_hull_meV_per_atom": 153, "magnetic_order": "none"}, "notes_on_the_results": {"notes": ["The remaining notes are on the crystal's structure and ground state.", "The crystal lies 153 meV per atom above another structure of this formula, one from the Materials Project in space group I-42d."]}, "run_times": {"this_property": ["Our DFT code, r²SCAN+rVV10 single point with Bader charges (14 atoms, 5×5×5 k-mesh): 46 s on 4 vCPUs (Intel Xeon)."]}}